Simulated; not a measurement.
{"formula": "La2O2Se", "space_group": "P-3m1", "property": "quasiparticle band gap", "method": {"name": "G₀W₀ from r²SCAN with the DFT code's correction for the incomplete basis and the self-energy's off-diagonal terms, without phonons or spin–orbit coupling, but for the values that name the coupling", "program": "The DFT code, with the basis correction and the off-diagonal terms from", "known_error": "In our tests on 3 compounds of La or Th, G₀W₀ from r²SCAN with the basis correction and the off-diagonal terms missed 3 measured band gaps by 0.4 eV on average (by 7% in the median) and by 0.6 at worst, and was always too wide. Spin–orbit coupling was included in those tests."}, "notes": ["For the gap with spin–orbit coupling, each band edge is moved as the coupling moves it in r²SCAN.", "Excitons absorb light below this gap: by some tens of meV in a covalent semiconductor, by up to several tenths of an eV in an oxide, and by 1 to 4 eV where molecular ions or separate groups, such as NO₂⁻ or VO₄³⁻, hold them."], "values": {"band_gap_eV": 3.82, "gap_type": "indirect", "valence_top_at": "A", "conduction_bottom_at": "K", "least_direct_gap_eV": 4.07, "least_direct_gap_at": "Γ", "numerical_error_eV": 0.25, "quasiparticle_weight_at_valence_top": 0.79, "quasiparticle_weight_at_conduction_bottom": 0.81, "gap_between_the_same_states_in_r²SCAN_eV": 2.76, "gap_between_the_same_states_with_bare_exchange_eV": 9.8, "band_gap_with_spin_orbit_eV": 3.7, "least_direct_gap_with_spin_orbit_eV": 3.96}, "structure": {"cell": {"a": 4.093, "c": 7.172}, "sites": [["La", "2d", "1/3", "2/3", 0.2885], ["O", "2d", "1/3", "2/3", 0.6236], ["Se", "1a", 0, 0, 0]], "relaxed_in": "r²SCAN", "starting_structure": "a measured one from the Crystallography Open Database"}, "ground_state": {"method": "r²SCAN", "program": "dft", "energy_above_hull_meV_per_atom": 0, "band_gap_eV": 2.76, "magnetic_order": "none"}, "notes_on_the_results": {"notes": ["On 72 k-points, with the screening and the empty bands cut off at 100 eV, G₀W₀'s gap is an unconverged 3.82 eV between the two states that form the edges with the basis correction, but before the bands mix. Extrapolating the mesh, from 24 and 72 points, changes that by 0.00 eV. The DFT code's own correction for the incomplete basis, taken from two further runs on that finer mesh, one without it and one with it and with the program's own choice of bands and screening cutoff, changes it by +0.08 eV. The self-energy's off-diagonal terms, which let the bands mix, are from one more run on that mesh, with more bands, and change the gap by −0.08 eV. The numerical error is about ±0.25 eV, mostly from the basis. The basis's share of that error isn't measured for this crystal, but is taken as 40% of the correction, and at least 0.25 eV. That of the mixing is taken as 1% of the gap.", "r²SCAN can mix the empty f levels of La with the d levels, which the off-diagonal terms can undo.", "The weights Z, the gaps between the same states and any remark on the bands' order are for the states before they mix.", "The compact f levels of La converge very slowly with the basis in GW, so where they form a band edge, the gap rests on the DFT code's correction for that basis, and may be off by a few tenths of an eV.", "The quasiparticle equation is linearised, but for the off-diagonal terms' effect, which is the difference between its roots with and without them. The weights Z are from the runs without the basis correction.", "The DFT code gives the quasiparticle levels and their correction for the basis, and our own scripts extrapolate them in k-points and interpolate them onto a denser mesh of k-points."]}, "run_times": {"this_property": ["G₀W₀@r²SCAN quasiparticle energies with their ground state, 2 runs (5 atoms, 261 bands, 100 eV screening cutoff): 16 s (24 k-points) and 25 s (72 k-points) on 4 vCPUs (AMD EPYC).", "r²SCAN single point with band energies (5 atoms, 144 k-points, bands at 9 k-points): 7 s on 4 vCPUs (AMD EPYC).", "G₀W₀@r²SCAN quasiparticle energies without the basis correction, with their ground state (5 atoms, 72 k-points, 261 bands, 100 eV screening cutoff): 44 s on 4 vCPUs (Intel Xeon).", "G₀W₀@r²SCAN quasiparticle energies with the basis correction, with their ground state (5 atoms, 72 k-points, 196 bands, 100 eV screening cutoff): 43 s on 4 vCPUs (Intel Xeon).", "G₀W₀@r²SCAN quasiparticle energies with the basis correction and off-diagonal terms, with their ground state (5 atoms, 72 k-points, 237 bands, 100 eV screening cutoff): 4.3 min on 4 vCPUs (Intel Xeon).", "r²SCAN+SOC single point with band energies (5 atoms, 144 k-points, with a search for the band edges over many further k-points): 9 s on 16 vCPUs (AMD EPYC).", "Together these used 29 vCPU-minutes."]}}